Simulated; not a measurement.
{"formula": "Pr3Al4AmO12", "space_group": "C2", "property": "magnetic ground state among collinear orders", "method": {"name": "r²SCAN", "program": "our DFT code", "known_error": "On compounds of Ce, Yb and the actinides in our tests, it told rightly whether a magnet has a net moment or is an antiferromagnet in 29 of 41, and gave moments to 30 of 43 that have no magnetic order."}, "notes": ["The moments are spins alone, and a site's is that within a sphere whose radius is about 0.4 of its atom's shortest bond.", "The values with spin–orbit coupling rest on a further run, with no atom moved and the spins started along c. All the others leave it out. That run, and the one without it on the same k-points, are VASP's in r²SCAN, since our DFT code can't add it with our PAW files that hold 4f electrons in the core. VASP's hold them there too.", "Nearly all the compounds of Am from which the hull is built are copies of like elements' compounds, so a missing competing phase is likelier than usual.", "Pr is calculated as trivalent, with its 4f electrons held in the core, so their moment and levels are left out. Its PAW file is pslibrary's, regenerated with an added f projector that was set by agreement with VASP.", "Pr's filled 4f level can really lie above the anions' bands, and narrow the gap greatly.", "A partly filled 5f shell has several states in r²SCAN, and a calculation can end in one that is up to 0.1 eV per atom above the lowest, with another gap and another ranking of the magnetic orders. An order of the 5f electrons can distort a crystal far more here than it really does: in our tests it strained a cubic one by 3.5%. In our tests against measurement, r²SCAN bound trivalent americium too weakly, by about 0.8 eV for each Am atom, and tetravalent by 0.4. So it can make americium divalent where it really isn't.", "The moments on americium are the spins alone, without the orbital moment. In trivalent americium, the usual kind, the orbital moment cancels the spin, so americium may really have no moment.", "r²SCAN puts the filled 5f levels of americium too high and the empty ones too low, so the real gap may be much wider than r²SCAN's, as it was by 1.5 to 2 eV in our tests of three dioxides.", "The ground state's band edges weren't searched for again with spin–orbit coupling, so its gap with that may be too wide. The ground state's two gaps alone don't show whether spin–orbit coupling has inverted the bands.", "With spin–orbit coupling a gap in r²SCAN is usually too narrow, unless the bands are inverted, so it needn't be nearer the real one than the gap without.", "The ground state's values with spin–orbit coupling are our DFT code's without it, plus the changes that VASP finds in r²SCAN, since our DFT code can't add it with our PAW files that hold 4f electrons in the core."], "caution": "Some of these results are doubtful; see the notes after them.", "values": {"magnetic_order_without_4f_moments": "ferromagnetic", "kind_of_order_is_decided_in_this_method": false, "net_moment_without_4f_moments_μB_per_formula_unit": 6.0, "magnetisation_without_4f_moments_T": 0.33, "site_moments_without_4f_moments_μB": {"Am": 5.51}, "with_spin_orbit": {"sizes_of_spin_moments_without_4f_moments_μB": {"Am": 5.32}, "net_spin_moment_without_4f_moments_μB_per_formula_unit": 5.83}, "without_it_on_the_same_k_points": {"sizes_of_spin_moments_without_4f_moments_μB": {"Am": 5.48}, "net_spin_moment_without_4f_moments_μB_per_formula_unit": 6.0}, "list_of_orders_from_another_structure_or_filling": [{"order": "parallel spins", "energy_meV_per_magnetic_atom": 0}, {"order": "spins opposed in none of the Am–Am pairs at 5.32 Å, none at 5.36 Å and all at 9.20 Å", "energy_meV_per_magnetic_atom": 0.0}, {"order": "spins opposed in half of the Am–Am pairs at 5.32 Å, all at 5.36 Å and none at 9.20 Å", "energy_meV_per_magnetic_atom": 6.5}, {"order": "spins opposed in all of the Am–Am pairs at 5.32 Å, none at 5.36 Å and none at 9.20 Å", "energy_meV_per_magnetic_atom": 10.5}]}, "structure": {"cell": {"a": 9.194, "b": 5.365, "c": 9.201, "beta": 109.29}, "sites": [["Pr", "2a", 0, 0, 0], ["Pr", "4c", 0.2495, 0.4946, 0.251], ["Al", "4c", 0.1241, 0.9962, 0.3754], ["Al", "4c", 0.126, 0.4969, 0.8747], ["Am", "2b", 0, 0.5, 0.5], ["O", "2a", 0, 0.5478, 0], ["O", "2b", 0, 0.052, 0.5], ["O", "4c", 0.0107, 0.2449, 0.2367], ["O", "4c", 0.0139, 0.7423, 0.7329], ["O", "4c", 0.2352, 0.7449, 0.5137], ["O", "4c", 0.2383, 0.2502, 0.0148], ["O", "4c", 0.2465, 0.9452, 0.2483]], "relaxed_in": "r²SCAN", "starting_structure": "a guess, made by putting other elements into another crystal's structure, with its cell estimated from like compounds, by learned potentials and a fit to DFT's volumes"}, "ground_state": {"method": "r²SCAN", "program": "our DFT code", "energy_above_hull_meV_per_atom": 5}, "notes_on_the_results": {"notes": ["By their coarse meshes of k-points, the list's energies can be several meV off.", "The runs in the list of orders had another structure, spin state or filling of the orbitals than the ground state, so their energies don't measure the coupling of its spins.", "The crystal's relaxation began in space group R32 with 20 atoms in the primitive cell, and didn't keep that symmetry.", "The magnetic order is undecided, since the lowest states are too close to rank with confidence. One of them has opposed spins and no net moment, and the values are for another. The pairs that O bridges at over 140° are Am–O–Am at 5.32 Å (174°) and 5.36 Å (180°).", "This is the lowest state found from 11 collinear starts. The list's distances and energies, per Am, are from rougher runs with fewer k-points, on one structure close to the final one. With the two compared states relaxed and with the full k-points, the best other state lies 0.1 meV per Am higher. The list leaves out further states, from +11.0 up.", "The starting structure's symmetry leaves electrons in a partly filled degenerate level, so strains that split it were tried too, and led to this state.", "Parallel spins gain 108 meV per Am on leaving the crystal's symmetry, under which the electrons share a degenerate level's orbitals equally. That comes from filling some of those orbitals rather than others, together with the distortion, and mostly from the filling if the atoms hardly move.", "Spin–orbit coupling, which the search of orders leaves out, splits an f shell's levels by itself, so the real crystal may gain nothing by distorting."]}}